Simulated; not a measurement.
{"formula": "Rb2PbPuTe4", "space_group": "P2/m", "property": "electric field gradients and quadrupole couplings", "method": {"name": "r²SCAN+rVV10", "program": "dft", "known_error": "In our tests on 74 crystals, none a known magnet or with a U, 83 quadrupole couplings lay typically 10% from the measured ones, but small ones can be far off, and in four salts with nearly degenerate d orbitals Fe's Mössbauer splittings were mostly 1.6 to 3 times too large."}, "notes": ["The gradients are for atoms at rest. Vzz is the tensor's principal value of largest size. A coupling is the size of eQVzz/h, for the isotope's tabulated quadrupole moment Q (Stone, IAEA, INDC(NDS)-0833, 2021). A site's number counts its element's sites in the structure's order.", "Spin–orbit coupling is left out, which can move the gradients at and beside Pb, Pu and Te. In our tests it moved some heavy elements' by next to nothing, and Bi's in Bi₂Se₃ by over half.", "We haven't compared a gradient at Pb with measurement, so the known error doesn't cover it.", "The gradients are those of the magnetic state, whose order, uneven filling of the orbitals or slight distortion can give a site a gradient or an asymmetry that the structure's symmetry forbids. Where it makes a site's atoms differ, the largest is given. An NQR line leaves out the hyperfine field of that order, which would split it.", "The remaining notes are on the crystal's structure and ground state.", "A partly filled 5f shell has several states in r²SCAN, and a calculation can end in one that is up to 0.1 eV per atom above the lowest, with another gap and another ranking of the magnetic orders.", "The ground state's two gaps alone don't show whether spin–orbit coupling has inverted the bands.", "Without spin–orbit coupling, the gap in r²SCAN+rVV10 of a compound of Pb, Bi or Po can be far wider than the real one, as it is in PbTe and Bi₂Te₃.", "r²SCAN+rVV10 can choose the wrong magnetic order, or give one to a crystal that really has none."], "caution": "The crystal's structure or ground state is in some doubt; see the notes after the results.", "structure": {"cell": {"a": 8.028, "b": 4.632, "c": 8.744, "beta": 107.52}, "sites": [["Rb", "1a", 0, 0, 0], ["Rb", "1e", 0.5, 0.5, 0], ["Pb", "1f", 0, 0.5, 0.5], ["Pu", "1g", 0.5, 0, 0.5], ["Te", "2m", 0.2531, 0, 0.7047], ["Te", "2n", 0.2798, 0.5, 0.2998]], "relaxed_in": "r²SCAN+rVV10", "starting_structure": "a calculated one from the Alexandria database"}, "values": {"sites": {"Rb1": {"Vzz_1e21_V_per_m2": -2.52, "asymmetry": 0.4, "Vzz_axis": "at 45° to its shortest bond (to Te)", "isotope": "87Rb", "quadrupole_coupling_size_MHz": 8.14, "highest_NQR_line_MHz": 4.18}, "Rb2": {"Vzz_1e21_V_per_m2": -3.21, "asymmetry": 0.34, "Vzz_axis": "at 43° to its shortest bond (to Te)", "isotope": "87Rb", "quadrupole_coupling_size_MHz": 10.4, "highest_NQR_line_MHz": 5.28}, "Pb": {"Vzz_1e21_V_per_m2": 4.01, "asymmetry": 0.29}, "Pu": {"Vzz_1e21_V_per_m2": null}, "Te1": {"Vzz_1e21_V_per_m2": -10.5, "asymmetry": 0.61}, "Te2": {"Vzz_1e21_V_per_m2": 7.58, "asymmetry": 0.03}}}, "ground_state": {"method": "r²SCAN+rVV10", "program": "dft", "energy_above_hull_meV_per_atom": 29, "magnetic_order": "antiferromagnetic"}, "notes_on_the_results": {"notes": ["In 10²¹ V/m², Vzz comes out as +13.8 (asymmetry 0.02) at Pu. That isn't given as a value, since the f shell may be partly filled, and this calculation can't be relied on for which of its orbitals are filled.", "The remaining notes are on the crystal's structure and ground state.", "The ground state's moments on plutonium are the spins alone, without the orbital moments that spin–orbit coupling brings. The real moments on plutonium, and their order, may be quite different, or they may vanish."]}, "run_times": {"this_property": ["r²SCAN+rVV10 single point with electric field gradients (16 atoms, 64 k-points, spin-polarised): 13 min on 16 vCPUs (Intel Xeon)."]}}